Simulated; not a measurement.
{"formula": "NaBa5Pd2", "space_group": "Immm", "property": "Bader charges", "method": {"name": "r²SCAN, with Bader's analysis of the density", "program": "our DFT code", "known_error": "In our tests on over 100 crystals, our DFT code's and VASP's mean charges of an element differed by 0.01 e in the median, and by about 0.3 e at most, in perchlorates, where our DFT code's match a calculation with all the electrons."}, "notes": ["Sites are numbered by element in the order of the structure's list, and are given only where an element's atoms differ by 0.05 e or more.", "A Bader charge is not an oxidation state: in a salt it's usually smaller, and in an alloy it also counts how the atoms share the space.", "Our own script averages the atoms' charges, and gives any maximum of the density on a bond between two like atoms of a non-metal or metalloid to those atoms.", "Electrons between the atoms, as in an electride, count as an atom's unless the density has a maximum there."], "caution": "The crystal's structure or ground state is in some doubt; see the notes after the results.", "values": {"mean_charges_e": {"Na": -0.28, "Ba": 0.78, "Pd": -1.82}, "charges_of_unlike_sites_e": {"Ba1": 0.35, "Ba2": 0.89}, "mean_basin_volumes_Å3": {"Na": 46.7, "Ba": 43.8, "Pd": 46.4}}, "structure": {"cell": {"a": 4.831, "b": 8.344, "c": 17.788}, "sites": [["Na", "2a", 0, 0, 0], ["Ba", "2d", 0.5, 0, 0.5], ["Ba", "8l", 0, 0.252, 0.3392], ["Pd", "4j", 0.5, 0, 0.3145]], "relaxed_in": "r²SCAN", "starting_structure": "a calculated one from the Alexandria database"}, "ground_state": {"method": "r²SCAN", "program": "our DFT code", "energy_above_hull_meV_per_atom": 24, "magnetic_order": "ferromagnetic", "kind_of_order_is_decided_in_this_method": false}, "notes_on_the_results": {"notes": ["The remaining notes are on the crystal's structure and ground state.", "The magnetic order is undecided, since no order with opposed spins was tried. DFT often gives a metal weak moments that the real one lacks, so this one's may not be real."]}, "run_times": {"this_property": ["Our DFT code, r²SCAN single point with Bader charges, 2 runs (8 atoms, 240 k-points, spin-polarised): 35 to 43 s each on 16 vCPUs (AMD EPYC)."]}}